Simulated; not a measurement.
{"formula": "K2CdO2", "space_group": "Pbcn", "property": "point defect", "of": {"defect": "Ho on Cd's site"}, "method": {"name": "HSE06 supercell at one k-point, with the atoms held where r²SCAN left them after a search in PBEsol, and corrected for its size, with the 4f electrons of Ho held in the core, as many as Ho³⁺ has", "program": "VASP 6.6.1, with our DFT code for the band gap and the permittivities, and pydefect 0.10.1 for the correction", "known_error": "This sort of defect wasn't checked systematically, but donors' levels deeper than 0.1 eV were 0.3 eV from measured ones on average, and anion vacancies' 0.5 eV; any level at which the 4f shell of Ho gains or loses an electron is missing, and so is any charge that needs one."}, "notes": ["Charges from +1 to −1 were calculated, in a supercell of 80 atoms whose images lie 12.3 Å apart. There, at one mean-value k-point, away from Γ, VASP relaxed ten defect structures with PBEsol, and then, with r²SCAN, the best at each charge that the defect held. A relaxation stops, often at its first step in the second functional, once it is predicted to gain under 4 meV more in the first or 8 meV in the second, and that gain is counted. One that runs out of steps may have up to 50 meV left. The size correction (after Kumagai and Oba) uses a static permittivity of 8.4 to 11.5 by axis.", "Only the nearest neighbours are listed, so longer bonds may be left out.", "The remaining notes are on the crystal's structure and ground state.", "The gap of an oxide of Zn, Cd, In or tetravalent Sn in r²SCAN is often half the real one."], "caution": "Some of these results are doubtful; see the notes after them.", "values": {"host_band_gap_eV": 2.73, "stable_charges": [1, 0], "transition_levels": [{"charges": "+1/0", "above_valence_band_eV": 2.67, "below_conduction_band_eV": 0.06, "kind": "shallow donor"}]}, "structure": {"cell": {"a": 9.974, "b": 6.173, "c": 6.196}, "sites": [["K", "8d", 0.1554, 0.102, 0.1087], ["Cd", "4c", 0, 0.5388, 0.25], ["O", "8d", 0.0992, 0.3003, 0.4794]], "relaxed_in": "r²SCAN", "starting_structure": "a measured one from the Crystallography Open Database"}, "ground_state": {"method": "r²SCAN", "program": "our DFT code", "energy_above_hull_meV_per_atom": 0, "magnetic_order": "none"}, "notes_on_the_results": {"notes": ["VASP then ran HSE06 on two of the defect's structures and on the perfect cell, with the atoms held. Those are the states that were stable in r²SCAN or might become so, and the hybrid hasn't tested any other charge. The valence-band top is the perfect cell's highest level, moved by r²SCAN's step from its k-point to the true top, and the gap of 2.7 eV is HSE06's by our DFT code.", "As the Fermi level rises through the gap, the defect's charge goes from +1 to 0. (+1/0) is shallow: no deeper state of its electron was found, and a hydrogen-like model with a calculated band mass of 0.41 free-electron masses binds it by roughly 0.058 eV. No negative state was found to be stable in the gap.", "Counting from the valence-band top, the study from r²SCAN's energies, in the same gap, has (+1/0) shallow, about 0.058 eV from the conduction-band bottom by a hydrogen-like model.", "At a charge of +1, it has 4 O at 2.13 Å, where Cd had 4 O at 2.19 to 2.27 Å.", "In HSE06 some of the charge is in a band at a charge of 0, so that state is left out.", "The 4f electrons of Ho are held in the core, so any band edge, level or trapping that they would bring is left out. At a charge of −1 the extra electrons spread widely from each of the search's usual starting structures that settled in PBEsol, whose conduction band lies too low. So four distorted starting structures were relaxed again at a k-point where that band lies 0.61 eV higher. The lowest structure that kept those electrons localised gave no such state back at the usual k-point, with its atoms held. A DX centre isn't ruled out.", "These further numbers aren't settled. A state at a charge of 0 isn't counted, since some of the charge is in a band. If it is counted, then by HSE06's own states, at +1 and 0, (+1/0) lies 0.12 eV inside the conduction band. The energy of so spread an electron depends on the cell. At its one k-point, the perfect crystal's lowest empty level lies 0.41 eV above the conduction-band bottom, and the electron gains up to 0.09 eV by exchange with itself.", "A shallow level's depth isn't the hybrid's own, since the model takes its mass and permittivity from the study in r²SCAN. HSE06 often makes so wide a gap too narrow, by a few tenths of an eV or, in the widest, by over 2 eV, so levels may lie further from one edge or both than is given, and one just inside the true gap may be missed.", "The remaining notes are on the crystal's structure and ground state.", "Learned potentials relaxed some other structures of this formula and put them higher, and DFT didn't calculate them, so one may still be lower."]}, "run_times": {"this_property": ["Our DFT code, r²SCAN single point (20 atoms, 24 k-points): 21 s on 4 vCPUs (Intel Xeon).", "Our DFT code, HSE06 single point (20 atoms, 24 k-points): 69 s on 16 vCPUs (AMD EPYC).", "Our DFT code, r²SCAN single point with band energies (20 atoms, 75 k-points, bands at 4 k-points): 37 s on 4 vCPUs (Intel Xeon).", "Our DFT code, r²SCAN DFPT Γ-point phonons, permittivity and Born charges with their ground state (20 atoms, 36 k-points, further k-points of its own for the field's response): 97 s on 16 vCPUs (AMD EPYC).", "pydefect, finite-size charge corrections, 11 runs: 2 s each on 4 vCPUs (AMD EPYC), summing to 22 s.", "Its runs, timed or not, include those on the perfect crystal, and the semilocal search for the defect's structures."]}}